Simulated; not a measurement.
{"formula": "Bi4Ge3O12", "space_group": "I-43d", "property": "the band gap in the modified Becke–Johnson potential, a semilocal stand-in for a hybrid", "method": {"name": "the mBJ potential, starting from the crystal as relaxed in r²SCAN", "program": "VASP 6.6.1", "run_in": "mBJ", "in_general": "Tran and Blaha's potential (2009) is made for gaps. It is self-consistent on the ground state's structure and magnetic order, without spin–orbit coupling. In our tests against measured gaps, it erred by 0.2 eV without bias for 29 common s–p semiconductors, where r²SCAN was 0.55 too low. mBJ averaged 0.7 too low for wide-gap insulators, 0.4 for empty d shells and 1.3 for copper(I). Open d shells can be far off. VASP gives the potential and its levels, and our own scripts find the band edges.", "caveats": ["The authors of mBJ fitted its two parameters to the measured band gaps of 23 solids, and this crystal may have been among them."]}, "values": {"band_gap_in_mBJ_in_eV": 4.95, "excess_of_the_least_direct_gap_over_the_band_gap_in_mBJ_in_eV": 0.08}, "structure": {"cell": {"a": 10.543}, "sites": [["Bi", "16c", 0.0865, 0.0865, 0.0865], ["Ge", "12a", 0.375, 0, 0.25], ["O", "48e", 0.0383, 0.1238, 0.6804]], "relaxed_in": "r²SCAN", "starting_structure": "a measured one from the Crystallography Open Database"}, "notes_on_the_results": {"notes": ["Band gap in mBJ, by VASP, on the structure that r²SCAN gave: 4.95 eV, indirect, from H to a point near k = (0.53, 0, 0). At their nearest, the two edges' k-points lie 0.28 Å⁻¹ apart. The least direct gap is 5.03 eV, at a point near k = (0.67, 0, 0). Here k is in the reciprocal axes of the conventional cell.", "The potential's strength c, which follows from the cell's mean of |∇ρ|/ρ, is 1.40. Becke and Johnson's own potential has c = 1.", "Band gap in r²SCAN itself, by our DFT code in the ground state: 4.18 eV, indirect, from H to a point near k = (0.73, 0.07, 0)."]}, "run_times": {"this_calculation": ["VASP, mBJ ground state and band-edge search (38 atoms, 3×3×3 k-mesh): 23 min on 16 vCPUs (AMD EPYC)."]}}